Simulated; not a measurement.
{"formula": "MnCu5Ga2", "space_group": "P4/mmm", "property": "orbital make-up of the electronic states", "method": {"name": "r²SCAN, with Löwdin's projections of the states", "program": "our DFT code", "known_error": "In our tests on 61 crystals, our DFT code and VASP agreed within 0.05 eV on a centre and 1 point on a share nine times in ten, but another choice of orbitals often changes a share by 10 to 60% of itself, and typically moves a centre by 0.1 eV, or by 0.3 for an early metal's d and 0.7 for a metal's p."}, "notes": ["Our DFT code projects the states on free atoms' orbitals, made orthogonal by Löwdin's method, and our own script averages over energy, so counts and shares are approximate.", "A shell's centre is the mean energy of the middle 80% of its filled states, over all its element's atoms, and its marks are the means around their 10% and 90% points. Its count includes its share of the bonds, so a formally empty shell has one too.", "Energies are from the Fermi level, and states are counted down to −12 eV, or −17 for Ga 4s and Ga 4p. A shell may have gaps between its marks, so its centre is a mean and needn't be a level. Weight in a distant band can pull a mark far out, and the centre too.", "Densities of states are of both spins, and are converged to about 5%, except beside narrow peaks and in dips. Those at the Fermi level are averaged over about 0.1 eV, so beside a steep edge they take in its tail.", "The rest of the states lies in shells that aren't named, such as most elements' outer s, or in no orbital, as between the atoms. Most metals' empty p shells aren't projected on, so their neighbours' counts and shares take in part of that weight.", "The remaining notes are on the crystal's structure and ground state.", "r²SCAN can give a metal moments that are too large, or that the real one lacks, and can choose the wrong order."], "caution": "The crystal's structure or ground state is in some doubt; see the notes after the results.", "values": {"filled_shells": {"Mn 3d": {"electrons_per_atom": 5.6, "centre_eV": -3.22, "lower_mark_eV": -5.0, "upper_mark_eV": -1.3}, "Cu 3d": {"electrons_per_atom": 9.7, "centre_eV": -3.47, "lower_mark_eV": -4.7, "upper_mark_eV": -2.3}, "Ga 4s": {"electrons_per_atom": 1.3, "centre_eV": -7.38, "lower_mark_eV": -9.8, "upper_mark_eV": -1.8}, "Ga 4p": {"electrons_per_atom": 3.0, "centre_eV": -3.84, "lower_mark_eV": -7.0, "upper_mark_eV": -0.7}}, "states_at_the_fermi_level_per_eV_per_atom": 0.24, "mean_states_per_eV_per_atom_in_ranges_from_the_fermi_level": {"−1.5 to 0 eV": 0.36, "−0.3 to 0 eV": 0.28, "0 to 0.3 eV": 0.22, "0 to 1.5 eV": 0.29}, "shares_at_the_fermi_level_percent": {"Ga 4p": 35, "Mn 3d": 20, "Cu 3d": 20, "Ga 4s": 5, "the rest": 20}, "states_at_the_fermi_level_per_eV_per_atom_of_its_element": {"Mn 3d": 0.39, "Cu 3d": 0.076, "Ga 4s": 0.048, "Ga 4p": 0.33}}, "structure": {"cell": {"a": 4.171, "c": 5.781}, "sites": [["Mn", "1a", 0, 0, 0], ["Cu", "1d", 0.5, 0.5, 0.5], ["Cu", "4i", 0, 0.5, 0.2575], ["Ga", "1b", 0, 0, 0.5], ["Ga", "1c", 0.5, 0.5, 0]], "relaxed_in": "r²SCAN", "starting_structure": "a calculated one from the Open Quantum Materials Database"}, "ground_state": {"method": "r²SCAN", "program": "our DFT code", "energy_above_hull_meV_per_atom": 34, "magnetic_order": "antiferromagnetic"}, "notes_on_the_results": {"notes": ["Within 1.5 eV of the Fermi level the density of states, per eV and atom and averaged over about 0.1 eV, is highest (0.47) at the lower end of that range. Within 1.5 eV of the Fermi level it is lowest (0.22) at +0.15 eV.", "The remaining notes are on the crystal's structure and ground state.", "Against the structure on which the magnetic orders were first compared, the lowest one's relaxation strains the crystal by up to 2.2%."]}, "run_times": {"this_property": ["Our DFT code, r²SCAN single point with density of states (16 atoms, 243 k-points, 1,536-point k-mesh for the density of states, spin-polarised): 47 s on 16 vCPUs (AMD EPYC)."]}}